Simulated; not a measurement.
{"formula": "Cu3OsCl8", "space_group": "C222", "property": "magnetic ground state among collinear orders", "method": {"name": "r²SCAN", "program": "dft", "known_error": "On oxides and halides that come out as metals without a U in our tests, it told rightly whether a magnet has a net moment or is an antiferromagnet in 25 of 44, and gave moments to 32 of 38 that have no magnetic order. Its competing phases and elements may have used any of our builds. Put on one zero, their energies agreed within 0.13 meV per atom in nine of ten, but about one magnetic run in fifty ended in another state."}, "notes": ["The moments are spins alone, and a site's is that within a sphere whose radius is about 0.4 of its atom's shortest bond. That holds only a third to three quarters of a 4d or 5d ion's spin.", "A label such as Cu1 counts that element's sites, in the structure's order.", "The values with spin–orbit coupling rest on a further run, with no atom moved and the spins started along c. All the others leave it out.", "r²SCAN binds monovalent Cu in halides too weakly against divalent Cu and the metal, by 0.3 to 0.5 eV for each Cu atom in our tests against measurement. So it makes the real CuCl, CuBr and CuI unstable, and halides with less Cu too stable.", "Without a U, r²SCAN can turn an insulating oxide or halide with moments into a metal.", "The magnetic orders were compared without spin–orbit coupling, which is strong on Os, and can change which is lowest.", "r²SCAN can give a metal moments that are too large, or that the real one lacks, and can choose the wrong order."], "caution": "Some of these results are doubtful; see the notes after them.", "structure": {"cell": {"a": 7.042, "b": 9.859, "c": 7.292}, "sites": [["Cu", "2a", 0, 0, 0], ["Cu", "4k", 0.25, 0.25, 0.7664], ["Os", "2d", 0, 0, 0.5], ["Cl", "4g", 0, 0.2307, 0], ["Cl", "4h", 0, 0.2379, 0.5], ["Cl", "8l", 0.2332, 0.0095, 0.729]], "relaxed_in": "r²SCAN", "starting_structure": "a calculated one from the Alexandria database"}, "values": {"magnetic_order": "ferromagnetic", "kind_of_order_is_decided_in_this_method": true, "net_moment_μB_per_formula_unit": 3.0, "magnetisation_T": 0.14, "site_moments_μB": {"Cu1": 0.42, "Cu2": 0.34, "Os": 0.86, "Cl1": 0.1, "Cl2": 0.08, "Cl3": 0.08}, "spin_polarisation_at_fermi_level_percent": -97, "whole_band_gap_of_the_insulating_spin_eV": 2.16, "with_spin_orbit": {"sizes_of_spin_moments_μB": {"Cu": 0.36, "Os": 0.78}, "net_spin_moment_μB_per_formula_unit": 2.87}, "without_it_on_the_same_k_points": {"sizes_of_spin_moments_μB": {"Cu": 0.36, "Os": 0.85}, "net_spin_moment_μB_per_formula_unit": 3.0}, "list_of_orders": [{"order": "parallel spins", "energy_meV_per_magnetic_atom": 0}, {"order": "spins opposed in none of the Cu1–Cu2 pairs at 3.48 Å and half of the Cu1–Cu1 pairs at 6.06 Å (0.4 μB on only 2/3 of the Cu)", "energy_meV_per_magnetic_atom": 22}, {"order": "spins opposed in half of the Cu1–Cu2 pairs at 3.48 Å, none of the Cu2–Cu2 pairs at 4.90 Å and all of the Cu1–Cu1 pairs at 6.06 Å", "energy_meV_per_magnetic_atom": 31}]}, "ground_state": {"method": "r²SCAN", "program": "dft", "energy_above_hull_meV_per_atom": 51}, "notes_on_the_results": {"notes": ["By their coarse meshes of k-points, the list's energies can be several meV off.", "The polarisation is averaged over about 0.1 eV, and is negative since it favours the minority spin.", "The pairs that Cl bridges at over 140° are Cu–Cl–Cu at 4.90 Å (171°) and 5.24 Å (175°).", "This is the lowest state found from 13 collinear starts. The list's distances and energies, per magnetic atom, are from rougher runs with fewer k-points, on the structure relaxed from parallel spins. With the two compared states relaxed and with the full k-points, the best other state (spins opposed in half of the Cu1–Cu2 pairs at 3.48 Å, none of Cu2–Cu2 at 4.90 Å and all of Cu1–Cu1 at 6.06 Å) lies 6.2 meV per magnetic atom higher. The list leaves out further states, from +32 up. The atoms that count as magnetic here are 1/3 of the Cu and all of the Os.", "The best other state, which lay at +31 meV per magnetic atom in the rougher runs, has relaxed into a structure that differs from the ground state's by a strain of up to 5.0% and shifts of up to 0.11 Å. A start with parallel spins that is relaxed from there reaches no clearly lower form.", "It is a half-metal, with its gap in the majority spin.", "Spin–orbit coupling takes the ground state's density of states at the Fermi level from 0.27 to 0.35 per eV per atom."]}}